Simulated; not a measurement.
{"formula": "BaNi2Ge", "space_group": "Pmmn", "property": "electric field gradients and quadrupole couplings", "method": {"name": "r²SCAN", "program": "our DFT code", "known_error": "In our tests on 74 crystals, 83 quadrupole couplings of various elements lay typically 10% from the measured ones, and within 25% four times in five, though small ones can be far off."}, "notes": ["The gradients are for atoms at rest. Vzz is the tensor's principal value of largest size. A coupling is the size of eQVzz/h, for the isotope's tabulated quadrupole moment Q (Stone, IAEA, INDC(NDS)-0833, 2021).", "The gradient at Ni is less sure than the known error says. In our repeats of gradients over 0.3 × 10²¹ V/m² that passed our other checks, our DFT code's and VASP's sizes differed by over a quarter at 17 of 48 sites of Ni and 12 of 44 of Ir, against 4% of all others."], "caution": "Some of these results are doubtful; see the notes after them.", "structure": {"origin_choice": 2, "cell": {"a": 4.125, "b": 6.624, "c": 5.993}, "sites": [["Ba", "2a", 0.25, 0.25, 0.1218], ["Ni", "4e", 0.25, 0.0649, 0.5927], ["Ge", "2b", 0.25, 0.75, 0.3938]], "relaxed_in": "r²SCAN", "starting_structure": "a calculated one from the Open Quantum Materials Database"}, "values": {"sites": {"Ba": {"Vzz_1e21_V_per_m2": -18.0, "asymmetry": 0.12, "Vzz_axis": "along c", "isotope": "137Ba", "quadrupole_coupling_size_MHz": 103, "highest_NQR_line_MHz": 51.6}, "Ni": {"Vzz_1e21_V_per_m2": 4.89, "asymmetry": 0.23, "isotope": "61Ni", "quadrupole_coupling_size_MHz": 19.2, "highest_NQR_line_MHz": 9.66}, "Ge": {"Vzz_1e21_V_per_m2": 7.96, "asymmetry": 0.37, "isotope": "73Ge", "quadrupole_coupling_size_MHz": 37.7, "highest_NQR_line_MHz": 6.22}}}, "ground_state": {"method": "r²SCAN", "program": "our DFT code", "energy_above_hull_meV_per_atom": 19, "magnetic_order": "none"}, "notes_on_the_results": {"notes": ["At Ni and Ge, a coarser mesh of k-points may change the gradient by up to a quarter, or by 0.04 × 10²¹ V/m² where it is small."]}, "run_times": {"this_property": ["Our DFT code, r²SCAN single point with electric field gradients, 2 runs (8 atoms): 16 s (1,120 k-points) and 26 s (2,340 k-points) on 16 vCPUs (Intel Xeon)."]}}